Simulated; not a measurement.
{"formula": "Ca4SiN4", "space_group": "P2_1/c", "property": "point defect", "of": {"defect": "N vacancy", "site": ["N", "4e", 0.3984, 0.5306, 0.6047]}, "method": {"name": "r²SCAN supercell at one k-point, searched from several starting structures in PBEsol, corrected for its size, and set against HSE06's band edges", "program": "VASP 6.6.1, with our DFT code for the band edges and the permittivity, and pydefect 0.10.1 for the correction", "known_error": "Seven anion vacancies' levels were 0.6 eV from measured ones on average; formation energies were 0.5 eV off for Schottky and Frenkel pairs, nearly all in halides, and a like calculation of neutral oxygen vacancies was 0.8 eV off."}, "notes": ["The remaining notes are on the crystal's structure and ground state.", "The gap in r²SCAN is typically 20 to 30% too narrow, by our tests."], "caution": "Some of these results are doubtful; see the notes after them.", "values": {"host_band_gap_eV": 2.46, "stable_charges": [3, 2, 1, 0], "further_charges_may_be_stable": true, "transition_levels": [{"charges": "+3/+2", "above_valence_band_eV": 0.35, "below_conduction_band_eV": 2.11}, {"charges": "+2/+1", "above_valence_band_eV": 1.18, "below_conduction_band_eV": 1.28}, {"charges": "+1/0", "above_valence_band_eV": null, "below_conduction_band_eV": null}], "formation_energy_with_fermi_level_at_valence_band_top_eV": {"+3": -2.51, "+2": -2.15, "+1": -0.97, "0": null}, "formation_energy_with_fermi_level_in_mid_gap_eV": 0.26, "growth_for_these_energies": {"favours_the_defect": "most", "chemical_potentials_from_elements_at_0_K_eV": {"N": -2.18}, "in_equilibrium_with": ["solid Ca₅Si₂N₆ from the Materials Project", "solid Ca₂N from the Materials Project"]}, "opposite_growth": {"chemical_potentials_from_elements_at_0_K_eV": {"N": -1.03}, "in_equilibrium_with": ["N₂ gas at 1000 K and 1 bar"], "adds_to_formation_energy_eV": 1.15}, "unpaired_electrons": {"+3": 0, "+2": 1, "+1": 0}, "capture_of_a_carrier": {"charge_before": 2, "captures": "electron", "zero_phonon_line_eV": 1.28, "relaxation_energy_eV": 0.46, "mean_phonon_energy_meV": 47, "huang_rhys_factor": 9.7, "classical_barrier_to_nonradiative_capture_eV": 0.37, "emission_peak_if_radiative_eV": 0.82, "emission_width_at_300_K_eV": 0.41}}, "structure": {"cell": {"a": 9.138, "b": 5.958, "c": 10.952, "beta": 116.29}, "sites": [["Ca", "4e", 0.0459, 0.0805, 0.3787], ["Ca", "4e", 0.149, 0.0776, 0.154], ["Ca", "4e", 0.3548, 0.6514, 0.2317], ["Ca", "4e", 0.4194, 0.244, 0.4563], ["Si", "4e", 0.233, 0.6464, 0.4516], ["N", "4e", 0.0941, 0.7458, 0.5114], ["N", "4e", 0.1626, 0.0684, 0.8256], ["N", "4e", 0.3001, 0.621, 0.8885], ["N", "4e", 0.3984, 0.5306, 0.6047]], "relaxed_in": "r²SCAN", "starting_structure": "a measured one from the Crystallography Open Database"}, "ground_state": {"method": "r²SCAN", "program": "our DFT code", "energy_above_hull_meV_per_atom": 0, "magnetic_order": "none"}, "notes_on_the_results": {"notes": ["Charges from +3 to +1 were calculated, in a supercell of 72 atoms whose images lie 10.9 Å apart. There, at one mean-value k-point, away from Γ, VASP relaxed seven defect structures with PBEsol, and then, with r²SCAN, the best at each charge that the defect held. A relaxation stops, often at its first step in the second functional, once it is predicted to gain under 4 meV more in the first or 8 meV in the second, and that gain is counted. One that runs out of steps may have up to 50 meV left. The size correction (after Kumagai and Oba) uses a static permittivity of 13.2 to 17.7 by axis. Of three sites it is on the one that is lowest at a charge of +3, by 0.03 and 0.04 eV in PBEsol. Its other charges were started only there, and on another site its levels may differ. Of the four sites that N has, only three were calculated.", "Aligned by the mean electrostatic potential, HSE06's valence-band top lies 0.52 eV below r²SCAN's, and its conduction-band bottom 0.11 eV above r²SCAN's, whose gap is 1.84 eV with the supercell's settings. Unless it is said below, a deep level stays put while those edges move, so its depth changes by that edge's shift.", "The level (+1/0) isn't settled: at a charge of 0, its electron might trap itself in so polar a crystal, and no distortion that would trap it was calculated. It isn't known whether the defect can turn negative.", "At a charge of +3, its nearest Si (at first 1.82 Å away) moves about 0.4 Å outwards. At a charge of +2, with one unpaired electron, its nearest Si (at first 1.82 Å away) moves about 0.35 Å outwards. At a charge of +1, its nearest Si (at first 1.82 Å away) moves about 0.15 Å outwards.", "At a charge of +2 the defect can capture an electron from the conduction-band bottom, which frees 1.28 eV. The atoms then move, by 1.4 amu^½ Å in mass-weighted distance, and give 0.46 eV to phonons, so the emission peaks at 0.82 eV. Of that relaxation, 0.25 eV is the correction for the cell's size, mostly for the ions' polarisation beyond it. The motion and its forces are only those within the cell. By the forces that set off that motion, the phonons' mean energy is 47 meV, and so the Huang–Rhys factor is 9.7. That makes the band 0.35 eV wide at half its height in the cold, and 0.41 eV at 300 K. The two states' parabolas cross 0.37 eV up, which is the classical barrier to capture without light. Any error in HSE06's gap passes into these energies. Stiff modes rule the phonons' mean energy, so the Huang–Rhys factor is a lower bound. In our tests in GaN, this method's emission peaks were 0.15 to 0.9 eV too low.", "These further numbers aren't settled. With a calculated band mass of 0.53 free-electron masses, a hydrogen-like model would bind the electron at a charge of 0 by roughly 0.033 eV.", "A separate search, for the crystal's doping limits, found this defect lower, with a formation energy at the valence-band top of 3.59 eV at a charge of −1, though perhaps on another site. So a stable charge or a level may be missing or wrong here.", "These numbers aren't settled, and are only for information. With the Fermi level at the valence-band top, the formation energy came out at 1.46 eV or less at a charge of 0. A bound isn't a run's energy, but that of the next charge with a weakly bound carrier added.", "N₂ is taken as no richer than at 1000 K and 1 bar, and all else is at 0 K. With the Fermi level less than 1.08 eV above the valence-band top its energy is below zero, so it would form until it had pushed the Fermi level back.", "The level (+3/+2) lies inside r²SCAN's own valence band, and would leave the gap if it moved with that edge to HSE06's. By this method, the last hole at a charge of +3 is bound hardly more deeply, if at all, than one that traps itself in the perfect crystal, which gains 0.31 eV with its self-interaction avoided. So it may belong or pass to the host, and that charge may not be stable. HSE06 often makes so wide a gap too narrow, by a few tenths of an eV or, in the widest, by over 2 eV, so levels may lie further from one edge or both than is given, and one just inside the true gap may be missed. The edges' error also passes into the formation energies of charged states, and of those with a shallow or localised carrier.", "The remaining notes are on the crystal's structure and ground state.", "Learned potentials relaxed some other structures of this formula and put them higher, and DFT didn't calculate them, so one may still be lower."]}, "run_times": {"this_property": ["Our DFT code, r²SCAN single point (36 atoms, 24 k-points): 13 s on 4 vCPUs (Intel Xeon 6975P-C).", "Our DFT code, HSE06 single point (36 atoms, 24 k-points): 2.1 min on 32 vCPUs (AMD EPYC).", "Our DFT code, r²SCAN single point with band energies (36 atoms, 50 k-points, bands at 4 k-points): 9 s on 16 vCPUs (AMD EPYC).", "Our DFT code, r²SCAN DFPT Γ-point phonons, permittivity and Born charges with their ground state (36 atoms, 36 k-points, further k-points of its own for the field's response): 1.9 min on 16 vCPUs (AMD EPYC).", "pydefect, finite-size charge corrections, 12 runs: 2 to 4 s each on 4 vCPUs (AMD EPYC), summing to 29 s.", "Its runs, timed or not, include those on the perfect crystal, and any on an element, but not those behind its hull of competing phases."]}}